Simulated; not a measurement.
{"formula": "ZnNiO2", "space_group": "R-3m", "property": "magnetic ground state among collinear orders", "method": {"name": "r²SCAN+U (U = 2.4 eV on Ni)", "program": "dft", "known_error": "On oxides and halides with a U in our tests, it told rightly whether a magnet has a net moment or is an antiferromagnet in 158 of 184, missed measured ordered moments by 0.3 μB on average, and gave an order to 10 of 11 that really have none. Its competing phases and elements may have used one too. Put on one zero, their energies agreed within 0.13 meV per atom in nine of ten, but about one magnetic run in fifty ended in another state."}, "notes": ["The moments are spins alone, and a site's is that within a sphere whose radius is about 0.4 of its atom's shortest bond.", "In our tests on oxides of divalent Mn or Ni, the gap in r²SCAN with a U was mostly too narrow, by up to 1.8 eV."], "caution": "Some of these results are doubtful; see the notes after them.", "structure": {"cell": {"a": 2.991, "c": 14.633}, "sites": [["Zn", "3a", 0, 0, 0], ["Ni", "3b", 0, 0, 0.5], ["O", "6c", 0, 0, 0.2488]], "relaxed_in": "r²SCAN+U (U = 2.4 eV on Ni)", "starting_structure": "a calculated one from the Alexandria database"}, "values": {"magnetic_order": "antiferromagnetic", "kind_of_order_is_decided_in_this_method": true, "net_moment_μB_per_formula_unit": 0.0, "site_moments_μB": {"Ni": [1.69, -1.69], "O": [0.11, -0.11]}, "list_of_orders": [{"order": "the ground state's order (spins opposed in none of the Ni–Ni pairs at 2.99 Å and half at 5.18 Å)", "energy_meV_per_magnetic_atom": -6.5}, {"order": "spins opposed in 1/3 of the Ni–Ni pairs at 2.99 Å and 5/12 at 5.18 Å", "energy_meV_per_magnetic_atom": -4.0}, {"order": "spins opposed in 2/3 of the Ni–Ni pairs at 2.99 Å and 1/3 at 5.18 Å", "energy_meV_per_magnetic_atom": -0.8}, {"order": "parallel spins", "energy_meV_per_magnetic_atom": 0}]}, "ground_state": {"method": "r²SCAN+U", "program": "dft", "energy_above_hull_meV_per_atom": 61}, "notes_on_the_results": {"notes": ["By their coarse meshes of k-points, the list's energies can be several meV off.", "Spins are parallel out to 2.99 Å, and opposed in half of the Ni–Ni pairs at 5.18 Å and in half at 5.98 Å. The spins form alternating (001) layers, 4.9 Å apart.", "This is the lowest state found from eight collinear starts. The list's distances and energies, per Ni, are from rougher runs with fewer k-points, on the structure relaxed from parallel spins. With the full k-points, and relaxed only where that promised a gain, this state lies 6.5 meV per Ni below parallel spins. Relaxing this order promised next to no gain, so its structure is the one to which the parallel start relaxed. The list leaves out further states, from +2.3 up."]}}